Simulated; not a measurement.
{"formula": "Co3Te2Se2", "space_group": "C2/m", "property": "orbital make-up of the electronic states", "method": {"name": "r²SCAN, with Löwdin's projections of the states", "program": "our DFT code", "known_error": "In our tests on 61 crystals, our DFT code and VASP agreed within 0.05 eV on a centre and 1 point on a share nine times in ten, but another choice of orbitals often changes a share by 10 to 60% of itself, and typically moves a centre by 0.1 eV, or by 0.3 for an early metal's d and 0.7 for a metal's p."}, "notes": ["Our DFT code projects the states on free atoms' orbitals, made orthogonal by Löwdin's method, and our own script averages over energy, so counts and shares are approximate.", "A shell's centre is the mean energy of the middle 80% of its filled states, over all its element's atoms, and its marks are the means around their 10% and 90% points. Its count includes its share of the bonds, so a formally empty shell has one too.", "Energies are from the Fermi level, and states are counted down to −12 eV, or −17 for Te 5s, Te 5p and Se 4p. A shell may have gaps between its marks, so its centre is a mean and needn't be a level. Weight in a distant band can pull a mark far out, and the centre too.", "Densities of states are of both spins, and are converged to about 5%, except beside narrow peaks and in dips. Those at the Fermi level are averaged over about 0.1 eV, so beside a steep edge they take in its tail.", "The rest of the states lies in shells that aren't named, such as most elements' outer s, or in no orbital, as between the atoms. Most metals' empty p shells aren't projected on, so their neighbours' counts and shares take in part of that weight.", "These states are calculated without spin–orbit coupling, which would split Se 4p and Te 5p.", "The remaining notes are on the crystal's structure and ground state.", "Without a U, r²SCAN can turn an insulating sulfide or selenide with moments into a metal, as r²SCAN did GaV₄S₈ in our tests, though most such metals had no gap in HSE06 either.", "r²SCAN can give a metal moments that are too large, or that the real one lacks, and can choose the wrong order."], "values": {"filled_shells": {"Co 3d": {"electrons_per_atom": 7.8, "centre_eV": -1.99, "lower_mark_eV": -4.2, "upper_mark_eV": -0.8}, "Te 5s": {"electrons_per_atom": 1.8, "centre_eV": -12.03, "lower_mark_eV": -13.2, "upper_mark_eV": -8.1}, "Te 5p": {"electrons_per_atom": 4.3, "centre_eV": -3.88, "lower_mark_eV": -6.5, "upper_mark_eV": -1.1}, "Se 4p": {"electrons_per_atom": 4.5, "centre_eV": -4.11, "lower_mark_eV": -6.2, "upper_mark_eV": -1.3}}, "states_at_the_fermi_level_per_eV_per_atom": 0.33, "mean_states_per_eV_per_atom_in_ranges_from_the_fermi_level": {"−1.5 to 0 eV": 1.23, "−0.3 to 0 eV": 0.45, "0 to 0.3 eV": 0.26, "0 to 1.5 eV": 0.61}, "shares_at_the_fermi_level_percent": {"Co 3d": 57, "Te 5p": 19, "Se 4p": 18, "Te 5s": 1, "the rest": 5}, "states_at_the_fermi_level_per_eV_per_atom_of_its_element": {"Co 3d": 0.44, "Te 5s": 0.011, "Te 5p": 0.22, "Se 4p": 0.21}}, "structure": {"cell": {"a": 12.206, "b": 3.792, "c": 6.382, "beta": 117.79}, "sites": [["Co", "2a", 0, 0, 0], ["Co", "4i", 0.2543, 0, 0.2308], ["Te", "4i", 0.3704, 0, 0.6928], ["Se", "4i", 0.1378, 0, 0.8155]], "relaxed_in": "r²SCAN", "starting_structure": "a calculated one from the Alexandria database"}, "ground_state": {"method": "r²SCAN", "program": "our DFT code", "energy_above_hull_meV_per_atom": 68, "magnetic_order": "antiferromagnetic"}, "notes_on_the_results": {"notes": ["Within 1.5 eV of the Fermi level the density of states, per eV and atom and averaged over about 0.1 eV, is highest (2.59) at −1.35 eV. It stays above half of that from −1.68 to −0.83 eV, which reaches beyond those 1.5 eV. Within 1.5 eV of the Fermi level it is lowest (0.24) at +0.20 eV."]}, "run_times": {"this_property": ["Our DFT code, r²SCAN single point with density of states (14 atoms, 216 k-points, 1,122-point k-mesh for the density of states, spin-polarised): 1.7 min on 16 vCPUs (AMD EPYC)."]}}